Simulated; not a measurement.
{"formula": "GdCuIn", "space_group": "P-62m", "property": "relaxed structure and formation energy", "method": {"name": "r²SCAN", "program": "dft", "known_error": "On alloys and other crystals with few anions or none in our tests, it missed measured formation enthalpies by 0.05 eV per atom and volumes by 1.5% on average. Its competing phases and elements may have used one too. Put on one zero, their energies agreed within 0.13 meV per atom in nine of ten, but about one magnetic run in fifty ended in another state."}, "notes": ["A learned potential took the relaxation's first steps, and DFT finished it. No distortion of lower symmetry was looked for, except any that an order of spins or orbitals brings, so the crystal may be unstable against one.", "The hull is built from a list of measured and predicted phases of these elements, in the same method. Most of those were relaxed by a learned potential and then loosely by DFT, which in a few left the potential's cell as it was.", "In our tests the cohesive energies of 22 transition metals missed by 0.4 eV per atom on average, and a compound carries its elements' errors in proportion.", "The states at the Fermi level are averaged over about 0.1 eV.", "A label such as Cu1 counts that element's sites, in the structure's order.", "The formation energy is relative to ferromagnetic hcp Gd, fcc Cu and tetragonal In.", "Our list of phases has no other structure of this formula, so none was compared.", "r²SCAN can choose the wrong magnetic order in a metal."], "structure": {"cell": {"a": 7.242, "c": 4.227}, "sites": [["Gd", "3f", 0.4136, 0, 0], ["Cu", "1a", 0, 0, 0], ["Cu", "2d", "1/3", "2/3", 0.5], ["In", "3g", 0.7511, 0, 0.5]], "relaxed_in": "r²SCAN", "before_relaxation": {"source": "a calculated one from the Open Quantum Materials Database", "space_group": "P-62m", "cell": {"a": 7.554, "c": 3.945}, "sites": [["Gd", "3f", 0.4108, 0, 0], ["Cu", "1a", 0, 0, 0], ["Cu", "2d", "1/3", "2/3", 0.5], ["In", "3g", 0.747, 0, 0.5]]}}, "values": {"formation_energy_eV_per_atom": -0.457, "energy_above_hull_meV_per_atom": 0, "cohesive_energy_eV_per_atom": 3.89, "band_gap_eV": 0.0, "states_at_fermi_level_per_eV_per_atom": 0.45, "unenhanced_sommerfeld_coefficient_mJ_per_K2_per_mol_of_atoms": 1.05, "density_g_per_cm3": 8.71, "volume_Å3_per_atom": 21.33, "magnetic_order": "ferromagnetic", "kind_of_order_is_decided_in_this_method": true, "net_moment_μB_per_formula_unit": 7.68, "dimensions_of_bonding": 3, "is_polar": false, "nearest_neighbours_Å": {"Cu–In": 2.77, "Gd–Cu": 3.0}, "neighbours": {"Gd": "5 Cu (1 at 3.00 and 4 at 3.04 Å), 6 In (2 at 3.23 and 4 at 3.36 Å) and 4 Gd at 3.78 Å", "Cu1": "6 In at 2.78 Å and 3 Gd at 3.00 Å", "Cu2": "3 In at 2.77 Å and 6 Gd at 3.04 Å", "In": "4 Cu (2 at 2.77 and 2 at 2.78 Å), 2 In at 3.12 Å and 6 Gd (2 at 3.23 and 4 at 3.36 Å)"}, "lowest_mixture_of_other_formulas": [{"formula": "GdIn", "space_group": "P4/mmm", "share_of_atoms": 0.5, "formation_energy_eV_per_atom": -0.611, "structure_is_from": "the Materials Project"}, {"formula": "GdCu4In", "space_group": "F-43m", "share_of_atoms": 0.5, "formation_energy_eV_per_atom": -0.275, "structure_is_from": "the Materials Project"}], "energy_above_that_mixture_meV_per_atom": -14}, "run_times": {"relaxation_and_ground_state": ["r²SCAN single point, 6 runs (9 atoms, spin-polarised): from 27 s (324 k-points, light settings) to 1.9 min (576 k-points) on 4 vCPUs (AMD EPYC), summing to 5.2 min.", "r²SCAN single point, 11 runs (spin-polarised): from 22 s (9 atoms, 324 k-points, light settings) to 3.1 min (36 atoms, 144 k-points) on 16 vCPUs, summing to 12 min.", "r²SCAN relaxation, 5 runs (spin-polarised): from 41 s (9 atoms, 225 k-points, 9 steps) to 2.8 min (18 atoms, 288 k-points, 4 steps) on 16 vCPUs (AMD EPYC), summing to 11 min.", "r²SCAN single point with band energies (9 atoms, 576 k-points, bands at 120 k-points, spin-polarised): 31 s on 16 vCPUs (AMD EPYC).", "Together these used 6.5 vCPU-hours."]}}